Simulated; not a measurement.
{"formula": "CePuH2I4", "space_group": "P-6m2", "property": "altermagnetism and spin splitting", "method": {"name": "r²SCAN+rVV10", "program": "dft", "known_error": "Its classing of a given order agreed with a second analysis for all 137 antiferromagnets in our tests, so it is as sure as the calculated order and structure."}, "notes": ["These values belong to the calculated collinear order, which may well not be the real one, and another order would have others.", "The values leave out spin–orbit coupling.", "The remaining notes are on the crystal's structure and ground state.", "r²SCAN leaves the 4f electron of trivalent Ce at the Fermi level, which can make an insulator a metal. A partly filled 4f shell has several states in r²SCAN, and a calculation can end in one that is up to 0.1 eV per atom above the lowest.", "A partly filled 5f shell has several states in r²SCAN, and a calculation can end in one that is up to 0.1 eV per atom above the lowest, with another gap and another ranking of the magnetic orders.", "The moments on plutonium are the spins alone, without the orbital moment, which opposes the spin and is usually as large or larger. The real moments on plutonium, and their order, may be quite different, or they may vanish. With five 5f electrons plutonium's real moment is about 1 μB at most, and with six it is zero, so a larger spin here doesn't mean a larger real moment.", "r²SCAN puts the filled 5f levels of plutonium too high and the empty ones too low, so the real gap may be much wider than r²SCAN's, as it was by 1.5 to 2 eV in our tests of three dioxides. Spin–orbit coupling, which is left out, splits the 5f bands of plutonium, and may change the band gap markedly.", "r²SCAN+rVV10 can choose the wrong magnetic order, or give one to a crystal that really has none."], "caution": "The crystal's structure or ground state is in some doubt; see the notes after the results.", "values": {"is_altermagnet": false, "largest_spin_moment_within_a_sphere_μB": 4.45}, "structure": {"cell": {"a": 4.116, "c": 15.482}, "sites": [["Ce", "1a", 0, 0, 0], ["Pu", "1b", 0, 0, 0.5], ["H", "1c", "1/3", "2/3", 0], ["H", "1f", "2/3", "1/3", 0.5], ["I", "2h", "1/3", "2/3", 0.3622], ["I", "2i", "2/3", "1/3", 0.1409]], "relaxed_in": "r²SCAN+rVV10", "starting_structure": "a calculated one from the Open Quantum Materials Database"}, "ground_state": {"method": "r²SCAN+rVV10", "program": "dft", "energy_above_hull_meV_per_atom": 2, "magnetic_order": "antiferromagnetic", "kind_of_order_is_decided_in_this_method": false}, "notes_on_the_results": {"notes": ["In the calculated order, Pu spins are opposed in 2/3 of the Pu–Pu pairs at 4.12 Å. In the calculated order, Ce spins are opposed in 2/3 of the Ce–Ce pairs at 4.12 Å. The real crystal's pattern can be another.", "It isn't an altermagnet, since a translation takes one spin's atoms to the other's, which makes the two spins' bands the same at every k-point. None of the orders that were searched is one.", "The remaining notes are on the crystal's structure and ground state.", "The magnetic order is undecided, since the states that were compared may fill their orbitals differently.", "In its magnetic order, a distortion shifts atoms by up to 0.01 Å, which is averaged out in the structure that is given."]}}